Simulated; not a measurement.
{"formula": "ScRh3Si7", "space_group": "R-3c", "property": "dilute substitutional solute", "of": {"solute": "Sb"}, "method": {"name": "r²SCAN supercell, relaxed in a fixed cell and corrected for its strain", "program": "dft", "known_error": "In pure non-magnetic metals, plain r²SCAN missed 22 measured heats of solution by 0.13 eV on average and up to 0.5, 32 changes of volume by 0.6 Å³ and up to 3.8, with transition metals' the worst, and 18 bindings with a vacancy by 0.07 eV and up to 0.2, and all three heats at saturation were 0.3 to 0.7 eV too high; no compound was checked."}, "notes": ["One atom of Sb took the place of one of Sc or Si or Rh in a supercell of 88 atoms that repeats every 10.9 Å, and the atoms were relaxed in the fixed cell. Each of four unlike sites was calculated.", "An element's sites are numbered in the order in which the structure lists them."], "caution": "Some of these results are doubtful; see the notes after them.", "values": {"replaces": "Sc", "heat_of_solution_from_its_element_eV": 1.87, "chemical_potential_of_the_replaced_atom_for_that_heat_from_its_element_eV": -2.08, "heat_of_solution_at_saturation_eV": 2.04, "change_of_volume_Å3_per_solute_atom": 5.9}, "structure": {"cell": {"a": 7.528, "c": 19.627}, "sites": [["Sc", "6b", 0, 0, 0], ["Rh", "18e", 0.3227, 0, 0.25], ["Si", "6a", 0, 0, 0.25], ["Si", "36f", 0.0115, 0.2016, 0.1366]], "relaxed_in": "r²SCAN", "starting_structure": "a measured one from the Crystallography Open Database"}, "ground_state": {"method": "r²SCAN", "program": "dft", "energy_above_hull_meV_per_atom": 2, "magnetic_order": "none"}, "notes_on_the_results": {"notes": ["Its heat of solution on Sc is 1.87 eV, counted from rhombohedral Sb (space group R-3m). That is for the growth of the host that favours the solute most, with a chemical potential, counted from the element at 0 K, of −2.08 eV for Sc, in equilibrium with elemental Si, solid Rh₃Si₄ from the Materials Project and solid ScRhSi₂ from the Materials Project. The heat would be 1.96 eV on Si2, 2.04 eV on Si1 and 4.99 eV on Rh, in the growth that favours each. At saturation the heat on Sc is 2.04 eV, with chemical potentials, counted from the elements at 0 K, of −0.17 eV for Sb and −2.08 eV for Sc, in equilibrium with elemental Si, solid Rh₃Si₄ from the Materials Project, solid ScRhSi₂ from the Materials Project and solid ScSb from the Materials Project. The higher the heat at saturation, the less dissolves.", "With the Sb on Sc, relaxing moves the nearest atoms: 6 Rh by under 0.01 Å; 12 Si by 0.04 Å outwards. The Sb stays on the site, and as nearest neighbours has 6 Rh at 3.03 Å and 12 Si at 3.09 to 3.21 Å. By the cell's stress and the host's bulk modulus, each atom of Sb would swell the crystal by 5.9 Å³, or 40% of a mean atom's volume. This state has no moments, and no run started with one on the solute.", "On Si2 the Sb would change the volume by +10.0 Å³, and has 3 Rh at 2.52 to 2.58 Å and 5 Si at 2.74 to 2.87 Å. On Si1 it would change the volume by +9.6 Å³, and has 3 Rh at 2.54 Å and 6 Si at 2.79 Å. On Rh it would change the volume by +17.5 Å³, and has 7 Si at 2.50 to 2.96 Å.", "No site between the atoms was calculated. Each cell was relaxed again after the Sb had been pushed 0.3 Å off its place, so that no symmetry could hold it. That lowered the cell's energy by 0.11 eV for the lone Sb on Rh, and the results above are for that form. A lower form may still have been missed. Zero-point motion and the entropy of vibrations are left out."]}, "run_times": {"this_property": ["Choice of a supercell: 2 s on 16 vCPUs (AMD EPYC).", "r²SCAN single point, 13 runs: from 11 s (22 atoms, 448 k-points) to 4.8 min (88 atoms, 112 k-points) on 16 vCPUs (AMD EPYC), summing to 25 min.", "r²SCAN relaxation in a fixed cell, 13 runs (88 atoms, 3×3×3 k-mesh): from 31 s (5 steps) to 6.5 min (7 steps) on 16 vCPUs, summing to 27 min.", "Together these used 14 vCPU-hours.", "Its runs, timed or not, include those on the perfect crystal, but not any shared ones behind its elements' energies and its competing phases."]}}